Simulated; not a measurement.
{"property": "core-level binding energies and their shifts (XPS)", "surface": "bare Ir(111)", "species": "SnCl4 (tin tetrachloride), adsorbed whole. Its Sn is bonded to 1 Ir of the surface; 4 of its Cl are each bonded to 1 Ir of the surface.", "series": ["Core levels after adsorption of the compounds MCl4 on bare Ir(111), changing the central atom M", "Core levels after adsorption of SnCl4 on the close-packed faces of bare metals, changing the metal"], "slab": "The slab was cut from the bulk crystal, with 4 atomic layers. The lowest 2 are held at the bulk's places. Here its cell has 64 Ir, Sn and 4 Cl in all, on 1.02 nm², which makes 0.98 of the added species per nm².", "definition": "A binding energy is the energy that takes one electron out of that atom's core shell, with the other electrons relaxed and the nuclei held, as in the main line of an X-ray photoelectron spectrum (XPS). It counts from the Fermi level. For a shift from a gas, the clean face's work function is added. A shift is this line less the other, so that a positive one is a higher binding energy. Its initial-state part is the change in the depth of the shell's Kohn–Sham level without a hole, and its final-state part is the rest, which is negative where the hole is better screened. Satellites, multiplets and vibrations are left out.", "method": "Plane-wave PAW DFT in VASP 6.6.1, in r²SCAN, RPBE and PBEsol, all on that one structure, with a cutoff of 450 eV, real-space projectors, Gaussian smearing of 0.15 eV, a shifted 3×3 mesh, and the Coulomb kernel cut off across the vacuum. The PAW files are Ir, Sn_d and Cl_GW. Each energy is the difference of two self-consistent total energies, with and without the hole (ΔSCF). The hole is spherical and has no spin, and the rest of the core is frozen. The runs have no spin. The electron goes to the Fermi level. Our own classical correction, for a charge and its mirror image with the calculated dipole, takes out the repulsion of the hole's periodic images. Charges are Bader's, from critic2, and count the hole's own. They're only a rough guide to a shift, since a hole makes its atom's basin swell, and the border between two atoms of one element moves easily. So a species' gain of Bader electrons overstates what the hole draws from the slab, most of all where its atom is bonded to the surface. A bond here is a distance within about 0.4 Å of the sum of two covalent radii.", "scale": "The calculation gives only differences, so each functional is made to match one measured line of each element, which no shift depends on: Sn 3d5/2 at 484.9 eV from the Fermi level in white tin (as given by the X-Ray Data Booklet); Cl 2p3/2 at 207.39 eV in HCl gas (as given by Beach, 1985); Ir 4f7/2 at 60.8 eV from the Fermi level in iridium (as given by the X-Ray Data Booklet).", "known_errors": "Our lab check was on faces of metals, clean and with atoms or small molecules. r²SCAN missed 19 measured shifts of the substrate's own top atoms by 0.07 eV on average, or 20% of their mean size (RPBE by 0.06 eV and PBEsol by 0.06 eV), and by 0.1 at most, and had the right sign in 15 of the 15 of 0.2 eV or more. It missed 34 binding energies by 0.20 eV on average, or 0.05% (RPBE by 0.26 eV and PBEsol by 0.27 eV), and by 0.7 at most. In a change of those from one species or surface to another it missed by 0.29 eV, or 23% of the changes' mean size. That met our own marks. It had no case like this one, with such a species on this sort of substrate, so these values' errors may be larger. The scale of Sn is set in a metallic crystal, and carries over to other materials less well. On such scales r²SCAN's binding energies of gases were off from measurements by -0.1 to +0.1 eV for Sn, -1.2 to -0.3 eV for Ti, -1.1 to -0.3 eV for Cr, +0.3 to +0.4 eV for Fe and +0.2 to +0.9 eV for Co (at most 0.3%), and no other element was tested. A distance between such a line and another element's has that error too, and shifts between like compounds should be surer. On the molecules by which we chose the PAW files, r²SCAN's shifts differed on average from those of all-electron PySCF, whose whole core relaxes, by 0.03 eV for Sn (1%; 5 molecules; 0.17 eV in the final-state part alone) and 0.09 eV for Cl (3%; 7 molecules; 0.03 eV in the final-state part alone). No all-electron calculation has tested the frozen core of Ir. In tests on Al, Cu or Ru, a line moved by 0.02 eV on average and 0.07 at most with the holes twice as far apart, at the same coverage (6 holes, in PBEsol); by 0.01 eV on average and 0.02 at most with a finer k-mesh (6 holes, in PBEsol); by 0.04 eV on average and 0.14 at most with a cutoff of 600 eV and exact projectors (6 holes, in r²SCAN). At the top of a tall species the holes' distance moved one by 0.11 eV. No thicker slab of a metal was tested. No shift of a surface species from a free molecule was checked against measurements, and such a one also has the error of the face's vacuum level. The lines are for this coverage, and include the field of the species in the other cells. In three PBEsol tests outside metals, a quarter of the coverage moved a line by 0.14 to 0.37 eV, or 14 to 27% of the species' change to the vacuum level. A line also depends on its structure: bonds 0.02 Å shorter moved one molecule's Hf 4f by 0.22 eV.", "doubts_on_the_structure": ["It counts as whole, but has 4 Sn–Cl bonds stretched by over 18%, and so has gone part of the way to a reaction."], "substrate": {"about": "Its own lines are of a hole in a supercell of 64 atoms of the bulk crystal, at the slab's calculated lattice. The scales' crystals have lattices of their own, so even a pure metal's line can differ a little from the one that sets its scale.", "binding_energy_eV": {"Ir 4f7/2": {"r²SCAN": 60.81, "RPBE": 60.81, "PBEsol": 60.81}}, "clean_face's_work_function_eV": {"r²SCAN": 5.56, "RPBE": 5.35, "PBEsol": 5.64}, "work_function_with_the_species_in_r²SCAN_eV": 5.56}, "lines": [{"line": "Sn 3d5/2", "atom": "Sn1", "which_is": "Sn in SnCl4, bonded to Ir of the surface", "atoms_like_it_with_itself": 1, "bond_lengths_ang": {"surface Ir": [2.64]}, "height_over_the_clean_face's_outermost_heavy_atom_ang": 2.6, "binding_energy_eV": {"r²SCAN": 485.23, "RPBE": 485.2, "PBEsol": 485.17}, "shifts": [{"from": "free SnCl4's Sn bonded to 4 Cl", "eV": {"r²SCAN": -4.2, "RPBE": -4.12, "PBEsol": -3.91}, "initial-state_part_in_r²SCAN_eV": -1.4, "final-state_part_in_r²SCAN_eV": -2.8}], "in_r²SCAN": {"bader_charge_without_and_with_the_hole_e": [1.11, 1.14], "species'_gain_of_bader_electrons_with_the_hole": 0.91, "correction_for_the_hole's_images_already_included_eV": 0.0}}, {"line": "Cl 2p3/2", "atom": "Cl2", "which_is": "Cl in SnCl4, bonded to Ir of the surface", "atoms_like_it_with_itself": 4, "bond_lengths_ang": {"surface Ir": [2.37]}, "height_over_the_clean_face's_outermost_heavy_atom_ang": 2.4, "binding_energy_eV": {"r²SCAN": 197.47, "RPBE": 197.59, "PBEsol": 197.63}, "shifts": [{"from": "free SnCl4's Cl bonded to Sn", "eV": {"r²SCAN": -3.25, "RPBE": -3.22, "PBEsol": -2.99}, "initial-state_part_in_r²SCAN_eV": -0.32, "final-state_part_in_r²SCAN_eV": -2.93}], "in_r²SCAN": {"bader_charge_without_and_with_the_hole_e": [-0.47, 0.01], "species'_gain_of_bader_electrons_with_the_hole": 0.65, "correction_for_the_hole's_images_already_included_eV": -0.01}}, {"line": "Ir 4f7/2", "atom": "Ir3", "which_is": "surface Ir bonded to 9 Ir, and to Sn of the species", "atoms_like_it_with_itself": 1, "bond_lengths_ang": {"Ir": "2.66 to 2.75", "species Sn": [2.64]}, "height_over_the_clean_face's_outermost_heavy_atom_ang": 0.0, "binding_energy_eV": {"r²SCAN": 60.24, "RPBE": 60.26, "PBEsol": 60.26}, "shifts": [{"from": "the substrate's own line", "eV": {"r²SCAN": -0.57, "RPBE": -0.55, "PBEsol": -0.55}, "initial-state_part_in_r²SCAN_eV": -0.69, "final-state_part_in_r²SCAN_eV": 0.12}], "in_r²SCAN": {"bader_charge_without_and_with_the_hole_e": [-0.3, -0.43], "correction_for_the_hole's_images_already_included_eV": 0.0}}, {"line": "Ir 4f7/2", "atom": "Ir4", "which_is": "surface Ir bonded to 9 Ir, and to Cl of the species", "atoms_like_it_with_itself": 4, "bond_lengths_ang": {"Ir": "2.69 to 2.77", "species Cl": [2.38]}, "height_over_the_clean_face's_outermost_heavy_atom_ang": 0.1, "binding_energy_eV": {"r²SCAN": 60.65, "RPBE": 60.65, "PBEsol": 60.66}, "shifts": [{"from": "the substrate's own line", "eV": {"r²SCAN": -0.16, "RPBE": -0.16, "PBEsol": -0.15}, "initial-state_part_in_r²SCAN_eV": -0.22, "final-state_part_in_r²SCAN_eV": 0.06}], "in_r²SCAN": {"bader_charge_without_and_with_the_hole_e": [0.12, -0.05], "correction_for_the_hole's_images_already_included_eV": 0.0}}], "agreement_of_the_functionals": {"shifts_whose_sign_they_agree_on": 4, "shifts_whose_sign_they_disagree_on": 0, "their_mean_span": "0.14 eV, or 7% of the shifts' mean size"}, "clean_face's_top_atoms'_binding_energies_in_r²SCAN_eV": ["Ir bonded to 9 Ir, 0.0 Å deep: 60.34", "Ir bonded to 12 Ir, 2.2 Å deep: 60.96"], "structure": {"about": "In Å, with z along the outward normal. The atoms with lines are numbered, and the rest of the species and the slab's nearest atoms follow.", "cell_ang": [[10.844, 0.0, 0.0], [-5.422, 9.391, 0.0], [0.0, 0.0, 20.0]], "atoms": ["Sn1 0.00 0.00 0.00", "Cl2 -1.73 2.29 -0.24", "Ir3 0.00 0.01 -2.64", "Ir4 1.39 -2.35 -2.58", "Cl 1.73 -2.27 -0.23", "Cl 1.71 2.30 -0.24", "Cl -1.74 -2.27 -0.24", "Ir -1.38 2.35 -2.59", "Ir 1.39 2.35 -2.59", "Ir -1.38 -2.35 -2.58", "Ir 0.01 -1.57 -4.78", "Ir -1.34 0.79 -4.81", "Ir 1.36 0.79 -4.81", "Ir 2.72 -4.69 -2.67", "Ir 1.36 -3.89 -4.81", "Ir 2.70 -1.56 -4.82", "Ir 4.10 -2.34 -2.67", "Ir 2.75 0.00 -2.67", "Ir 0.00 -4.72 -2.66", "Ir -2.74 0.01 -2.67", "Ir 6.76 -2.35 -2.67", "Ir 1.33 -7.04 -2.67", "Ir -1.32 -7.04 -2.67", "Ir -2.71 -4.69 -2.67"]}, "run_times": ["the ground state of a slab in VASP, in PBEsol and then RPBE and then r²SCAN (69 atoms): 3,887 s on 16 vCPUs (Intel Xeon).", "a core hole of a slab in VASP, in PBEsol and then RPBE and then r²SCAN, 4 runs (69 atoms): 1,961 to 3,190 s each on 16 vCPUs (AMD EPYC, Intel Xeon)."]}